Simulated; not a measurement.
{"formula": "Bi5Sn2O12", "space_group": "C2/m", "property": "magnetic moments under pressure", "method": {"name": "r²SCAN, from cells of slightly less and more volume with the shape and atoms relaxed, at 0 K", "program": "dft", "known_error": "In our tests of r²SCAN on three strongly magnetic metals, the net moment's fall with pressure was within 12% of the measured one in two of them, but three times too small in YFe₂, and in 29 crystals whose d ln m/d ln V was 1 or more, another meta-GGA found no magnetic order in half, and typically differed by a factor of two in the rest."}, "notes": ["The values leave out spin–orbit coupling.", "The remaining notes are on the crystal's structure and ground state.", "Without a U, r²SCAN can turn an insulating oxide or halide with moments into a metal.", "r²SCAN can give a metal moments that are too large, or that the real one lacks, and can choose the wrong order."], "caution": "Some of these results are doubtful; see the notes after them.", "structure": {"cell": {"a": 13.061, "b": 6.292, "c": 7.352, "beta": 109.1}, "sites": [["Bi", "2a", 0, 0, 0], ["Bi", "4i", 0.2872, 0, 0.1546], ["Bi", "4i", 0.3174, 0, 0.6756], ["Sn", "4h", 0, 0.2459, 0.5], ["O", "4i", -0.0022, 0, 0.3144], ["O", "4i", 0.4968, 0, 0.6872], ["O", "8j", 0.1408, 0.2268, 0.0944], ["O", "8j", 0.1655, 0.2769, 0.5943]], "relaxed_in": "r²SCAN", "starting_structure": "a calculated one from the Alexandria database"}, "values": {"log_moment_slope_with_log_volume": null, "hydrostatic_bulk_modulus_GPa": null}, "ground_state": {"method": "r²SCAN", "program": "dft", "energy_above_hull_meV_per_atom": 74, "magnetic_order": "antiferromagnetic", "kind_of_order_is_decided_in_this_method": false}, "notes_on_the_results": {"notes": ["Under pressure the cell has a strain that costs next to nothing, so no slope is given.", "Its elastic constants didn't settle whether the structure is mechanically stable, and these results are for it with its symmetry kept.", "The remaining notes are on the crystal's structure and ground state.", "The magnetic order is undecided, since the lowest states are too close to rank with confidence."]}, "run_times": {"this_property": ["r²SCAN relaxation in a fixed cell, 7 runs (38 atoms, 168 k-points, spin-polarised): from 6.8 min (5 steps) to 13 min (7 steps) on 16 vCPUs (AMD EPYC), summing to 61 min."]}}